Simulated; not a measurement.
{"formula": "BaAgZn", "space_group": "P6_3/mmc", "property": "relaxed structure and formation energy", "method": {"name": "r²SCAN", "program": "dft", "known_error": "On alloys and other crystals with few anions or none in our tests, it missed measured formation enthalpies by 0.05 eV per atom and volumes by 1.5% on average. Its competing phases and elements may have used any of our builds. Put on one zero, their energies agreed within 0.13 meV per atom in nine of ten, but about one magnetic run in fifty ended in another state."}, "notes": ["A learned potential took the relaxation's first steps, and DFT finished it. No distortion of lower symmetry was looked for, except any that an order of spins or orbitals brings, so the crystal may be unstable against one.", "The hull is built from a list of measured and predicted phases of these elements, in the same method. Most of those were relaxed by a learned potential and then loosely by DFT, which in a few left the potential's cell as it was.", "In our tests the cohesive energies of 22 transition metals missed by 0.4 eV per atom on average, and a compound carries its elements' errors in proportion.", "The states at the Fermi level are averaged over about 0.1 eV.", "The formation energy is relative to bcc Ba, fcc Ag and hcp Zn."], "values": {"formation_energy_eV_per_atom": -0.25, "energy_above_hull_meV_per_atom": 19, "cohesive_energy_eV_per_atom": 2.38, "band_gap_eV": 0.0, "states_at_fermi_level_per_eV_per_atom": 0.7, "unenhanced_sommerfeld_coefficient_mJ_per_K2_per_mol_of_atoms": 1.65, "density_g_per_cm3": 5.95, "volume_Å3_per_atom": 28.91, "magnetic_order": "none", "dimensions_of_bonding": 3, "is_polar": false, "nearest_neighbours_Å": {"Ag–Zn": 2.72, "Ba–Ag": 3.53}, "neighbours": {"Ba": "6 Ag at 3.53 Å and 6 Zn at 3.53 Å", "Ag": "3 Zn at 2.72 Å and 6 Ba at 3.53 Å", "Zn": "3 Ag at 2.72 Å and 6 Ba at 3.53 Å"}, "lowest_mixture_of_other_formulas": [{"formula": "BaAg", "space_group": "Pnma", "share_of_atoms": 0.4, "formation_energy_eV_per_atom": -0.267, "structure_is_from": "the Materials Project"}, {"formula": "BaZn5", "space_group": "Cmcm", "share_of_atoms": 0.4, "formation_energy_eV_per_atom": -0.26, "structure_is_from": "the Materials Project"}, {"formula": "BaAg2", "space_group": "P6/mmm", "share_of_atoms": 0.2, "formation_energy_eV_per_atom": -0.291, "structure_is_from": "the Materials Project"}], "energy_above_that_mixture_meV_per_atom": 19}, "structure": {"cell": {"a": 4.708, "c": 9.036}, "sites": [["Ba", "2a", 0, 0, 0], ["Ag", "2c", "1/3", "2/3", 0.25], ["Zn", "2d", "1/3", "2/3", 0.75]], "relaxed_in": "r²SCAN", "before_relaxation": {"source": "a calculated one from the Alexandria database", "space_group": "P6_3/mmc", "cell": {"a": 4.791, "c": 8.955}, "sites": [["Ba", "2a", 0, 0, 0], ["Ag", "2c", "1/3", "2/3", 0.25], ["Zn", "2d", "1/3", "2/3", 0.75]]}}, "notes_on_the_results": {"notes": ["The BaAg₂ in the mixture lies 7 meV per atom below a measured form, which is in space group Imma (COD 2009180).", "Another structure of this formula, one from Alexandria in space group P-6m2, lies 2 meV per atom above the crystal, which counts as a tie, and has nearly the same volume.", "No lower state came from starting with parallel or opposed spins."]}, "run_times": {"relaxation_and_ground_state": ["The learned potential PET-MAD, first guess at the structure, which DFT may not use (6 atoms): 9 s on 4 vCPUs (AMD EPYC).", "r²SCAN single point, 8 runs: from 7 s (6 atoms, 75 k-points, spin-polarised) to 27 s (12 atoms, 128 k-points, spin-polarised, light settings) on 4 vCPUs (AMD EPYC), summing to 95 s.", "r²SCAN single point, 2 runs (12 atoms, 128 k-points, spin-polarised, light settings): 11 to 14 s each on 16 vCPUs (AMD EPYC).", "r²SCAN relaxation (6 atoms, 256 k-points, 4 steps): 12 s on 4 vCPUs (AMD EPYC).", "r²SCAN relaxation (6 atoms, 726 k-points, 5 steps): 8 s on 16 vCPUs (AMD EPYC).", "r²SCAN single point with band energies (6 atoms, 405 k-points, bands at 128 k-points): 11 s on 4 vCPUs (AMD EPYC).", "Together these used 17 vCPU-minutes."]}}